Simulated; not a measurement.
{"formula": "FeRhF6", "space_group": "R-3", "property": "magnetic ordering temperature, exchange couplings and magnons", "method": {"name": "r²SCAN+U (U = 2.5 eV on Fe) fit to collinear orders' energies, with a classical Monte Carlo", "program": "The DFT code and UppASD 6.0.2", "known_error": "On oxides and fluorides with a U it was mostly too low, and came within a quarter of the measured ordering temperature for 7 of 9 in our first test but only 1 of 11 in a second, where it gave 0.1 to 2 times the measured one, and it was far too high for a ferromagnetic iodide."}, "notes": ["The couplings are from the energies of collinear orders, with the relaxed crystal held. 18 runs were made, in cells of up to 32 atoms. The k-meshes have 24 to 60 points.", "The Curie–Weiss temperature is much rougher than an ordering temperature, and can have the wrong sign where couplings compete.", "A coupling's neighbours are the number of such pairs that an atom of its first site has, on average.", "With the same couplings, quantum spins S would have mean-field and Curie–Weiss temperatures (S + 1)/S times as large as these classical ones.", "With a U the couplings and magnons may still be too strong. Classical spins order too low, which can hide that in the temperature.", "The remaining notes are on the crystal's structure and ground state.", "In our tests on five chlorides and bromides, the gap in r²SCAN with a U was up to 1.5 eV too narrow. We have tested no fluoride, whose gap may be several eV too narrow.", "r²SCAN+U can choose the wrong magnetic order, or give one to a crystal that really has none."], "values": {"curie_temperature_K": 25, "mean_field_temperature_K": 29, "curie_weiss_temperature_K": 29, "model_keeps_the_order": true, "magnon_bandwidth_meV": 4.4, "spin_wave_stiffness_meV_Å2": 17, "exchange_stiffness_pJ_per_m": 0.35, "mean_spins_with_what_they_induce_μB": {"Fe": 5.0}, "chief_couplings": [{"pair": "Fe–Fe", "distance_Å": 4.97, "neighbours": 6, "J_meV": 0.36}, {"pair": "Fe–Fe", "distance_Å": 5.36, "neighbours": 6, "J_meV": 0.58}, {"pair": "Fe–Fe", "distance_Å": 7.31, "neighbours": 6, "J_meV": 0.34}, {"pair": "Fe–Fe", "distance_Å": 8.6, "neighbours": 6, "J_meV": 0.0}, {"pair": "Fe–Fe", "distance_Å": 8.84, "neighbours": 12, "J_meV": 0.0}]}, "structure": {"cell": {"a": 4.967, "c": 13.601}, "sites": [["Fe", "3a", 0, 0, 0], ["Rh", "3b", 0, 0, 0.5], ["F", "18f", 0.0028, 0.3598, 0.7489]], "relaxed_in": "r²SCAN+U (U = 2.5 eV on Fe)", "starting_structure": "a calculated one from the Alexandria database"}, "ground_state": {"method": "r²SCAN+U", "program": "dft", "energy_above_hull_meV_per_atom": 22, "magnetic_order": "ferromagnetic"}, "notes_on_the_results": {"notes": ["They are fitted to E = −Σ J e·e over pairs of unit vectors, so a positive J favours parallel spins. There are 6 couplings, out to 8.8 Å, which take in those of longer bonds. The fit misses the energies by 0.00 meV per spin, where those energies span 5.5 meV per spin.", "All of one atom's couplings add up to: Fe +7.62 meV.", "In the model this order is stable against every small turn, so no spiral, canting or other order lies lower.", "The magnons are from linear spin-wave theory without anisotropy. Their stiffness is the geometric mean of three principal values that run from 15 to 23 meV Å²."]}, "run_times": {"this_property": ["r²SCAN+U single point, 2 runs (16 atoms, 49 k-points, spin-polarised): 10 to 13 s each on 4 vCPUs (AMD EPYC).", "r²SCAN+U single point, 16 runs (spin-polarised): from 8 s (16 atoms, 60 k-points) to 19 s (32 atoms, 30 k-points) on 16 vCPUs (AMD EPYC), summing to 3.6 min.", "UppASD, classical Heisenberg Monte Carlo temperature scan with the model's ground state and spin waves (1 spin and 18 couplings per cell, supercells of some thousands of spins): 48 s on 16 vCPUs (AMD EPYC).", "Together these used 71 vCPU-minutes."]}}